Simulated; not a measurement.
{"formula": "Sn2TeS3", "space_group": "C2/m", "property": "large polarons", "method": {"name": "r²SCAN+rVV10, by Fröhlich's model and Feynman's solution of it, from the band masses, the Born charges and the vibrations at Γ, with the response to a field in r²SCAN", "program": "dft", "known_error": "In our tests on six simple semiconductors and halides, the electrons' coupling lay within 20% of the value that follows from measurements in five (listed by Devreese, arXiv:cond-mat/0004497) and was half of it in CuCl (whose measured phonon we took from memory), and holes, edges of d or f bands and compounds of Pb, Bi or Po weren't tested."}, "notes": ["Spin–orbit coupling is left out. Where an edge is made of the levels of Sn or Te, other than s levels, it can change that carrier's mass severalfold, and the other values change with the mass.", "Masses are in electron masses, at the polar phonons' energy from each band edge, and α is the Fröhlich coupling. The model leaves out short-range forces, which can trap a carrier whatever its α.", "Here k is in the reciprocal vectors of the cell that is given.", "The remaining notes are on the crystal's structure and ground state.", "Without spin–orbit coupling, a narrow gap in r²SCAN+rVV10 of a compound of Sb, Te, Hg or Tl can be too wide as well as too narrow."], "caution": "Some of these results are doubtful; see the notes after them.", "values": {"electron_frohlich_coupling": 0.672, "electron_polaron_binding_meV": 21, "electron_polaron_mass_m_e": 0.48, "hole_frohlich_coupling": 0.88, "hole_polaron_binding_meV": 28, "hole_polaron_mass_m_e": 0.69, "mean_longitudinal_polar_phonon_meV": 31}, "structure": {"cell": {"a": 12.514, "b": 7.539, "c": 9.026, "beta": 133.59}, "sites": [["Sn", "4g", 0, 0.2456, 0], ["Sn", "4i", 0.2509, 0, 0.4963], ["Te", "4i", 0.4339, 0, 0.1658], ["S", "4i", 0.0287, 0, 0.8306], ["S", "8j", 0.2196, 0.2469, 0.6673]], "relaxed_in": "r²SCAN+rVV10", "starting_structure": "a calculated one from the Open Quantum Materials Database"}, "ground_state": {"method": "r²SCAN+rVV10", "program": "dft", "energy_above_hull_meV_per_atom": 40, "magnetic_order": "none"}, "notes_on_the_results": {"notes": ["ε∞ is 8.74 and ε₀ is 16.0, and 1/ε∞ − 1/ε₀, as a mean over directions, is 0.0484. The longitudinal polar modes that screen most lie between 25 and 39 meV.", "Electrons, at a point near k = (0.47, 0, −0.26): the conductivity mass is 0.42, and α uses ⟨√m⟩² = 0.45. Summed over the polar modes, α is 0.67, and with a mean phonon of 31 meV the length √(ħ/2mω) is 16.6 Å. The polaron is bound by 21.0 meV, and its mass is 0.48. With the band's anisotropy, the coupling is taken to add to the polaron's mass as α = 0.76 would in a round band. By direction and band, the masses run from about 0.24 to 0.74 or more, so one mass stands for them only roughly.", "Holes, at the zone-boundary point k = (0, 0, 0.5): the conductivity mass is 0.55, and α uses ⟨√m⟩² = 0.74. Summed over the polar modes, α is 0.88, and with a mean phonon of 31 meV the length √(ħ/2mω) is 12.9 Å. The polaron is bound by 27.6 meV, and its mass is 0.69. With the band's anisotropy, the coupling is taken to add to the polaron's mass as α = 1.19 would in a round band. By direction and band, the masses run from about 0.27 to 4.6 or more, so one mass stands for them only roughly. Another valley at a point near k = (0.18, 0.49, −0.26), 0.12 eV further from the gap, is left out.", "With so narrow a calculated gap, ε∞ and a light band's mass can be far off, and the polarons' values with them.", "The remaining notes are on the crystal's structure and ground state.", "The crystal's relaxation moved far from the starting structure.", "The crystal's relaxation began in space group P-1 with 12 atoms in the primitive cell, and ended within 0.03 Å of the higher symmetry of space group C2/m."]}, "run_times": {"this_property": ["r²SCAN+rVV10 finite-difference Γ-point phonons with their ground state (12 atoms, 80 k-points): 5.0 min on 16 vCPUs (Intel Xeon).", "r²SCAN DFPT permittivity and Born charges with their ground state (12 atoms, 80 k-points, further k-points of its own for the field's response): 50 s on 16 vCPUs (AMD EPYC).", "r²SCAN+rVV10 single point with band energies, 5 runs (12 atoms, 80 k-points): from 12 s (bands at 23 k-points) to 23 s (bands at 189 k-points) on 16 vCPUs, summing to 86 s.", "Together these used 1.9 vCPU-hours."]}}